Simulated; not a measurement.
{"formula": "CsPbCl5", "space_group": "Immm", "property": "spin–orbit splittings at the band edges", "method": {"name": "r²SCAN with spin–orbit coupling", "program": "dft", "known_error": "In our tests on 11 semiconductors with no atom heavier than tellurium, r²SCAN's split-off energies were typically 5% under the measured ones (in Carrier and Wei, arXiv:cond-mat/0403409), while its gaps are usually too narrow, and its spin splittings have had only one test against measurement (Sakano et al., arXiv:1205.3005)."}, "notes": ["The bands, and so the gap, were made self-consistent with spin–orbit coupling, with no atom moved.", "The crystal has an inversion, which with time reversal keeps every level twofold, so no band's spins are split.", "Coordinates of k are in the reciprocal axes of the conventional cell.", "The remaining notes are on the crystal's structure and ground state.", "The gap of a halide in r²SCAN+rVV10 is typically 25 to 35% too narrow, by our tests."], "caution": "The crystal's structure or ground state is in some doubt; see the notes after the results.", "structure": {"cell": {"a": 5.488, "b": 7.22, "c": 10.974}, "sites": [["Cs", "2a", 0, 0, 0], ["Pb", "2c", 0.5, 0.5, 0], ["Cl", "2d", 0.5, 0, 0.5], ["Cl", "8l", 0, 0.2462, 0.3429]], "relaxed_in": "r²SCAN+rVV10", "starting_structure": "a calculated one from the Alexandria database"}, "values": {"r²SCAN_gap_without_the_coupling_eV": 1.37, "r²SCAN_gap_with_the_coupling_eV": 1.4, "valence_top_at": "zone-boundary point k = (0.5, 0, 0.5)", "conduction_bottom_at": "zone-boundary point k = (0, 0, 1)", "valence_spin_splitting_meV": 0, "valence_spin_splitting_coefficient_α_eV_Å": 0, "conduction_spin_splitting_meV": 0, "conduction_spin_splitting_coefficient_α_eV_Å": 0}, "ground_state": {"method": "r²SCAN+rVV10", "program": "dft", "energy_above_hull_meV_per_atom": 81, "magnetic_order": "none"}, "notes_on_the_results": {"notes": ["Without the coupling, neither edge is a threefold level that lies clear of the other bands, so no split-off energy is given.", "The remaining notes are on the crystal's structure and ground state.", "The crystal's strongest bonds, judged by their lengths, formed layers before its relaxation, and now form a three-dimensional network."]}, "run_times": {"this_property": ["r²SCAN single point, 2 runs (7 atoms): 8 s (72 k-points) and 16 s (192 k-points) on 4 vCPUs (Intel Xeon).", "r²SCAN single point with band energies, 2 runs (7 atoms, 72 k-points): 14 s (bands at 27 k-points) and 19 s (bands at 55 k-points) on 4 vCPUs (Intel Xeon).", "r²SCAN+SOC single point with band energies (7 atoms, 72 k-points, with a search for the band edges over many further k-points): 12 s on 16 vCPUs (Intel Xeon).", "Together these used 7.0 vCPU-minutes."]}}